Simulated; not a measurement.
{"formula": "ZrTi5N4", "space_group": "C2/m", "property": "plasma frequency and Fermi velocity", "method": {"name": "r²SCAN", "program": "The DFT code and BoltzTraP2 26.3.1", "known_error": "In our tests on 28 metals, its plasma frequencies missed the measured ones by 13% in the median and were mostly too high, most of all in the magnets Fe and FeSn, at 1.7 and 2.6 times the measured."}, "notes": ["BoltzTraP2 interpolated the bands from 481 irreducible k-points. The sums over the Fermi surface are at 300 K, without spin–orbit coupling. The plasma frequency is Drude's, unscreened. All electrons are taken to have one mean free path λ, which isn't calculated. Correlations that make electrons heavier are left out."], "values": {"plasma_frequency_eV": 3.15, "rms_fermi_velocity_1e5_m_per_s": 2.97, "resistivity_times_mean_free_path_1e-16_ohm_m2": 15.6, "lowest_plasma_frequency_eV": 2.58, "highest_plasma_frequency_eV": 3.48, "resistivity_times_mean_free_path_along_best_axis_1e-16_ohm_m2": 12.4, "resistivity_times_mean_free_path_along_worst_axis_1e-16_ohm_m2": 22.1}, "structure": {"cell": {"a": 13.036, "b": 3.062, "c": 6.178, "beta": 105.13}, "sites": [["Zr", "2a", 0, 0, 0], ["Ti", "2c", 0, 0, 0.5], ["Ti", "4i", 0.3259, 0, 0.6781], ["Ti", "4i", 0.3348, 0, 0.1492], ["N", "4i", 0.1738, 0, 0.0906], ["N", "4i", 0.4936, 0, 0.73]], "relaxed_in": "r²SCAN", "starting_structure": "a calculated one from the Alexandria database"}, "ground_state": {"method": "r²SCAN", "program": "dft", "energy_above_hull_meV_per_atom": 85, "magnetic_order": "none"}, "notes_on_the_results": {"notes": ["The plasma frequency is 3.48 eV along b, 3.32 at 4° from c and 2.58 at 4° from the normal to the bc plane, with a root mean square of 3.15. On their own k-mesh, these sums have 0.51 states per eV and atom at the Fermi level.", "The resistivity times λ is 12.4 × 10⁻¹⁶ Ω m² along b, 15.1 at 7° from c and 22.1 at 7° from the normal to the bc plane, with a harmonic mean of 15.6."]}, "run_times": {"this_property": ["r²SCAN single point with band energies, 3 runs (10 atoms, 450 k-points): from 12 s (bands at 176 k-points) to 12 s (bands at 320 k-points) on 16 vCPUs (AMD EPYC), summing to 36 s.", "BoltzTraP2, band interpolation and Boltzmann transport, 2 runs (10 atoms, 5 bands): 5 s (176 irreducible k-points) and 6 s (481 irreducible k-points) on 4 vCPUs (AMD EPYC).", "Together these used 10 vCPU-minutes."]}}